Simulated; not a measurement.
{"formula": "MgMn4Ta4Nb4O24", "space_group": "P1", "property": "relaxed structure and formation energy", "method": {"name": "r²SCAN+U (U = 1.7 eV on Mn)", "program": "dft", "known_error": "On oxides and halides with a U in our tests, it missed measured formation enthalpies by 0.03 eV per atom and volumes by 1% on average. Its competing phases and elements may have used any of our builds. Put on one zero, their energies agreed within 0.13 meV per atom in nine of ten, but about one magnetic run in fifty ended in another state."}, "notes": ["The values with spin–orbit coupling rest on a further run, with no atom moved and the spins started along c. All the others leave it out.", "The hull is built from a list of measured and predicted phases of these elements, in the same method. Most of those were relaxed by a learned potential and then loosely by DFT, which in a few left the potential's cell as it was.", "The energies of the metals with a U, and of O₂, F₂ and Cl₂, each have a shift that is fitted to measured formation enthalpies.", "A label such as Mn1 counts that element's sites, in the structure's order.", "Its gap is called direct or indirect in the zone of the magnetic cell, which is twice as large as the crystal's primitive cell and folds its bands.", "In our tests on oxides of divalent Mn or Ni, the gap in r²SCAN with a U was mostly too narrow, by up to 1.8 eV.", "r²SCAN+U can choose the wrong magnetic order, or give one to a crystal that really has none."], "caution": "Some of these results are doubtful; see the notes after them.", "structure": {"cell": {"a": 5.094, "b": 5.906, "c": 14.607, "alpha": 90.69, "beta": 91.23, "gamma": 90.57}, "sites": [["Mg", "1a", 0, -0.0175, -0.0022], ["Mn", "1a", 0.0206, 0.3657, 0.6547], ["Mn", "1a", 0.52, 0.2183, 0.1488], ["Mn", "1a", 0.5225, 0.7087, 0.6542], ["Mn", "1a", 0.9733, 0.8625, 0.1798], ["Ta", "1a", 0.0611, 0.4577, 0.9898], ["Ta", "1a", 0.5021, 0.2119, 0.495], ["Ta", "1a", 0.5484, 0.2309, 0.8213], ["Ta", "1a", 0.9936, 0.362, 0.3251], ["Nb", "1a", 0.0459, 0.8799, 0.8039], ["Nb", "1a", 0.4828, 0.7177, 0.3217], ["Nb", "1a", 0.5108, 0.7062, 0.9926], ["Nb", "1a", 0.9972, 0.8599, 0.497], ["O", "1a", 0.1632, 0.6666, 0.4036], ["O", "1a", 0.1727, 0.1673, 0.4137], ["O", "1a", 0.179, 0.6642, 0.7312], ["O", "1a", 0.1755, 0.7301, 0.0676], ["O", "1a", 0.1761, 0.2316, 0.0673], ["O", "1a", 0.2158, 0.145, 0.7506], ["O", "1a", 0.3072, 0.4422, 0.2603], ["O", "1a", 0.3251, 0.9389, 0.5572], ["O", "1a", 0.3507, 0.9214, 0.2439], ["O", "1a", 0.3365, 0.9398, 0.9019], ["O", "1a", 0.3548, 0.4371, 0.8978], ["O", "1a", 0.3651, 0.4162, 0.5746], ["O", "1a", 0.6667, 0.9086, 0.4156], ["O", "1a", 0.6745, 0.4026, 0.4064], ["O", "1a", 0.6832, 0.4263, 0.7385], ["O", "1a", 0.6855, 0.9467, 0.0747], ["O", "1a", 0.7055, 0.9499, 0.7549], ["O", "1a", 0.6985, 0.4759, 0.0548], ["O", "1a", 0.804, 0.6299, 0.2641], ["O", "1a", 0.8268, 0.1348, 0.559], ["O", "1a", 0.8457, 0.1628, 0.2425], ["O", "1a", 0.8624, 0.6584, 0.5749], ["O", "1a", 0.8589, 0.2024, 0.9034], ["O", "1a", 0.8759, 0.7188, 0.9113]], "relaxed_in": "r²SCAN+U (U = 1.7 eV on Mn)", "before_relaxation": {"source": "a calculated one from the Materials Project", "space_group": "P1", "cell": {"a": 5.158, "b": 5.995, "c": 14.86, "alpha": 91.71, "beta": 91.79, "gamma": 90.19}, "sites": [["Mg", "1a", 0, 0, 0], ["Mn", "1a", 0.0225, 0.3681, 0.6555], ["Mn", "1a", 0.4946, 0.1961, 0.1584], ["Mn", "1a", 0.5249, 0.7096, 0.6556], ["Mn", "1a", 0.9524, 0.8356, 0.1778], ["Ta", "1a", 0.0707, 0.472, 0.9868], ["Ta", "1a", 0.4943, 0.2062, 0.4954], ["Ta", "1a", 0.5561, 0.2388, 0.8206], ["Ta", "1a", 0.9797, 0.349, 0.327], ["Nb", "1a", 0.0556, 0.8907, 0.8041], ["Nb", "1a", 0.4682, 0.7053, 0.3233], ["Nb", "1a", 0.5186, 0.7197, 0.9899], ["Nb", "1a", 0.9908, 0.8563, 0.4981], ["O", "1a", 0.1506, 0.6587, 0.4038], ["O", "1a", 0.1644, 0.1625, 0.4147], ["O", "1a", 0.1833, 0.6706, 0.7303], ["O", "1a", 0.1852, 0.7451, 0.0649], ["O", "1a", 0.1899, 0.252, 0.0643], ["O", "1a", 0.2235, 0.1532, 0.7501], ["O", "1a", 0.2912, 0.4249, 0.2624], ["O", "1a", 0.3221, 0.9371, 0.5569], ["O", "1a", 0.3344, 0.9045, 0.244], ["O", "1a", 0.3537, 0.9538, 0.8997], ["O", "1a", 0.3621, 0.4471, 0.8958], ["O", "1a", 0.3628, 0.4142, 0.5746], ["O", "1a", 0.6547, 0.898, 0.4162], ["O", "1a", 0.6643, 0.3903, 0.4072], ["O", "1a", 0.6873, 0.4299, 0.7381], ["O", "1a", 0.6896, 0.9613, 0.0759], ["O", "1a", 0.7132, 0.9583, 0.754], ["O", "1a", 0.7193, 0.5004, 0.051], ["O", "1a", 0.7873, 0.6114, 0.2649], ["O", "1a", 0.8216, 0.1339, 0.5584], ["O", "1a", 0.8357, 0.1428, 0.2461], ["O", "1a", 0.8604, 0.6574, 0.5758], ["O", "1a", 0.8676, 0.2152, 0.9029], ["O", "1a", 0.8894, 0.7344, 0.9098]]}}, "values": {"formation_energy_eV_per_atom": -2.854, "energy_above_hull_meV_per_atom": 58, "band_gap_eV": 0.77, "gap_is_direct": false, "least_direct_gap_eV": 0.81, "density_g_per_cm3": 6.52, "volume_Å3_per_atom": 11.87, "magnetic_order": "antiferromagnetic", "kind_of_order_is_decided_in_this_method": false, "net_moment_μB_per_formula_unit": 0.0, "formation_energy_with_spin_orbit_eV_per_atom": -2.852, "band_gap_with_spin_orbit_eV": 0.77, "dimensions_of_bonding": 3, "is_polar": true, "nearest_neighbours_Å": {"Nb–O": 1.79, "Ta–O": 1.82, "Mg–O": 1.97, "Mn–O": 2.05}, "neighbours": {"Mg": "6 O at 1.97 to 2.25 Å [MgO₆ octahedron, uneven bonds, angles 76 to 100°]", "Mn1 and Mn3": "6 O at 2.12 to 2.24 Å [MnO₆ octahedron, angles 77 to 104°]", "Mn2": "6 O at 2.10 to 2.41 Å [MnO₆ octahedron, uneven bonds, angles 78 to 104°]", "Mn4": "5 O at 2.05 to 2.17 Å [MnO₅ square pyramid]", "Ta1": "6 O at 1.85 to 2.19 Å and 1 Nb at 2.71 Å [TaO₆ octahedron, uneven bonds, angles 80 to 102°]", "Ta2 and Ta4": "6 O at 1.82 to 2.30 Å [TaO₆ octahedron, uneven bonds, angles 75 to 104°]", "Ta3": "6 O (5 at 1.82 to 2.09 and 1 at 2.36 Å) [TaO₆ octahedron, uneven bonds, angles 72 to 101°]", "Nb1 and Nb2": "6 O (5 at 1.79 to 2.06 and 1 at 2.45 to 2.58 Å) [NbO₆ octahedron, uneven bonds, angles 71 to 107°]", "Nb3": "6 O at 1.90 to 2.23 Å and 1 Ta at 2.71 Å [NbO₆ octahedron, uneven bonds, angles 82 to 102°]", "Nb4": "6 O (5 at 1.80 to 2.06 and 1 at 2.37 Å) [NbO₆ octahedron, uneven bonds, angles 74 to 103°]", "O1 and O13": "2 Nb at 1.98 to 2.06 Å (132 to 133° apart) and 1 Ta at 2.27 to 2.30 Å", "O2, O11 and O14": "2 Ta at 1.93 to 2.05 Å and 1 Nb at 2.23 to 2.45 Å", "O3 and O22": "1 Nb at 1.80 Å and 2 Mn at 2.12 to 2.24 Å", "O4": "1 Mg at 2.02 Å, 1 Ta at 2.03 Å, 1 Nb at 2.05 Å and 1 Mn at 2.10 Å", "O5": "1 Ta at 1.85 Å, 1 Mg at 1.97 Å and 1 Mn at 2.10 Å", "O6, O7, O8, O17, O18 and O20": "1 Nb at 1.90 to 2.06 Å, 1 Ta at 1.93 to 2.10 Å and 1 Mn at 2.16 to 2.37 Å", "O9": "1 Nb at 1.79 Å and 2 Mn at 2.14 and 2.41 Å", "O10 and O24": "2 Nb at 2.05 to 2.23 Å, 1 Mg at 2.08 to 2.25 Å and 1 Ta at 2.15 to 2.36 Å", "O12, O15 and O21": "1 Ta at 1.82 Å and 2 Mn at 2.10 to 2.24 Å", "O16": "1 Mg at 1.99 Å, 1 Nb at 2.03 Å and 2 Mn at 2.12 and 2.17 Å", "O19": "1 Nb at 1.93 Å, 1 Mn at 2.05 Å and 1 Ta at 2.06 Å", "O23": "2 Ta at 1.97 and 2.19 Å, 1 Mg at 2.03 Å and 1 Nb at 2.58 Å"}, "shortest_distances_of_other_pairs_Å": {"Mg–Mn": 2.76, "Mg–Ta": 2.82, "Mg–Nb": 2.91, "Mn–Mn": 3.17, "Mn–Nb": 3.39, "Mn–Ta": 3.54, "Ta–Ta": 3.67, "Nb–Nb": 3.69}, "lowest_mixture_of_other_formulas": [{"formula": "MnTaNbO6", "space_group": "P2_12_12", "share_of_atoms": 0.741, "formation_energy_eV_per_atom": -2.932, "structure_is_from": "the Materials Project"}, {"formula": "Mg2Mn2Ta2O9", "space_group": "P-3c1", "share_of_atoms": 0.135, "formation_energy_eV_per_atom": -2.905, "structure_is_from": "the Materials Project"}, {"formula": "MgNb2O4", "space_group": "Pnnm", "share_of_atoms": 0.063, "formation_energy_eV_per_atom": -2.836, "structure_is_from": "our own calculations"}, {"formula": "MnTa2O6", "space_group": "Pbcn", "share_of_atoms": 0.035, "formation_energy_eV_per_atom": -3.002, "structure_is_from": "the Materials Project"}, {"formula": "Mn3Nb6O11", "space_group": "P-3m1", "share_of_atoms": 0.026, "formation_energy_eV_per_atom": -2.458, "structure_is_from": "the Materials Project"}], "energy_above_that_mixture_meV_per_atom": 58}, "notes_on_the_results": {"notes": ["DFT reaches this structure both by itself and after a learned potential has taken the relaxation's first steps. No distortion of lower symmetry was looked for, except any that an order of spins or orbitals brings, so the crystal may be unstable against one.", "Through its 6 O, Mg shares a face with 1 Nb, edges with 1 Mn, 2 Ta and 2 Nb, and corners with 2 Mn and 2 Ta. Through their 6 O, Mn1 and Mn3 each share edges with 2 Mn, and corners with 4 Ta and 4 Nb. Through its 6 O, Mn2 shares an edge with 1 Mn, and corners with 2 Mg, 1 Mn (Mn–O–Mn 101°), 4 Ta and 4 Nb. Through its 5 O, Mn4 shares edges with 1 Mg and 1 Mn, and corners with 1 Mn (Mn–O–Mn 101°), 3 Ta and 4 Nb. Through its 6 O, Ta1 shares edges with 2 Mg and 2 Nb, and corners with 3 Mn, 2 Ta (Ta–O–Ta 130 to 144°) and 2 Nb. Through their 6 O, Ta2 and Ta4 each share edges with 2 Nb, and corners with 4 Mn, 2 Ta (Ta–O–Ta 133 to 134°) and 2 Nb. Through its 6 O, Ta3 shares edges with 2 Nb, and corners with 2 Mg, 4 Mn, 2 Ta (Ta–O–Ta 130 to 144°) and 2 Nb. Through its 6 O, Nb1 shares a face with 1 Mg, edges with 2 Ta, and corners with 4 Mn, 2 Ta and 2 Nb (Nb–O–Nb 128 to 143°). Through their 6 O, Nb2 and Nb4 each share edges with 2 Ta, and corners with 4 Mn, 2 Ta and 2 Nb (Nb–O–Nb 132 to 133°). Through its 6 O, Nb3 shares edges with 2 Mg and 2 Ta, and corners with 4 Mn, 2 Ta and 2 Nb (Nb–O–Nb 128 to 143°).", "The formation energy is relative to hcp Mg, Mn's fitted energy, bcc Ta, bcc Nb and O₂'s fitted energy.", "No other structure of this formula was found to lie lower.", "The magnetic order is undecided, since the lowest states are too close to rank with confidence.", "Occupations of the d shells' natural orbitals, out of 1 for each spin, with U = 1.7 eV on Mn: Mn1, majority 1.00 × 3, 0.98 × 2 and minority 0.09, 0.08, 0.03 × 2, 0.02; Mn2, majority 1.00 × 3, 0.98 × 2 and minority 0.09, 0.07, 0.03, 0.02 × 2; Mn3, majority 1.00 × 3, 0.98, 0.97 and minority 0.09, 0.08, 0.03 × 2, 0.02; Mn4, majority 1.00, 0.99 × 2, 0.98 × 2 and minority 0.10, 0.07, 0.05, 0.04, 0.03."]}, "run_times": {"relaxation_and_ground_state": ["The learned potential PET-OMat, first guess at the structure, which DFT may not use (37 atoms): 18 s on 4 vCPUs (AMD EPYC).", "r²SCAN+U single point, 51 runs (spin-polarised): from 31 s (37 atoms, 50 k-points, light settings) to 3.6 min (74 atoms, 48 k-points) on 16 vCPUs (AMD EPYC), summing to 68 min.", "r²SCAN+U search for the lowest filling of the orbitals (37 atoms, 9 k-points, spin-polarised, light settings): 83 s on 16 vCPUs (AMD EPYC).", "r²SCAN+U relaxation, 2 runs (37 atoms, spin-polarised, 10 steps): 84 s (24 k-points) and 7.2 min (100 k-points) on 16 vCPUs (AMD EPYC).", "r²SCAN+U single point with band energies, 3 runs (74 atoms, spin-polarised): from 89 s (18 k-points, bands at 12 k-points) to 15 min (48 k-points, bands at 106 k-points) on 16 vCPUs (AMD EPYC), summing to 23 min.", "r²SCAN+U+SOC single point with band energies (74 atoms, 18 k-points, bands at 12 k-points): 7.3 min on 16 vCPUs (AMD EPYC).", "Together these used 29 vCPU-hours."]}}